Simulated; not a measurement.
{"formula": "Nb2Fe5SiB2", "space_group": "P4/mbm", "property": "plasma frequency and Fermi velocity", "method": {"name": "r²SCAN", "program": "The DFT code and BoltzTraP2 26.3.1", "known_error": "In our tests on 28 metals, its plasma frequencies missed the measured ones by 13% in the median and were mostly too high, most of all in the magnets Fe and FeSn, at 1.7 and 2.6 times the measured."}, "notes": ["BoltzTraP2 interpolated the bands from 270 irreducible k-points. The sums over the Fermi surface are at 300 K, without spin–orbit coupling. The plasma frequency is Drude's, unscreened. All electrons are taken to have one mean free path λ, which isn't calculated. Correlations that make electrons heavier are left out.", "The remaining notes are on the crystal's structure and ground state.", "r²SCAN puts the magnetic metals Cr, Fe and Co too low in energy beside many of their compounds, so one that has been made can seem unstable, most of all where that element is among its competing phases."], "values": {"plasma_frequency_eV": 2.21, "rms_fermi_velocity_1e5_m_per_s": 2.53, "resistivity_times_mean_free_path_1e-16_ohm_m2": 28.5, "lowest_plasma_frequency_eV": 1.23, "highest_plasma_frequency_eV": 3.41, "resistivity_times_mean_free_path_along_best_axis_1e-16_ohm_m2": 13.7, "resistivity_times_mean_free_path_along_worst_axis_1e-16_ohm_m2": 61.1}, "structure": {"cell": {"a": 8.602, "c": 2.84}, "sites": [["Nb", "4g", 0.1764, 0.6764, 0], ["Fe", "2c", 0, 0.5, 0.5], ["Fe", "8j", 0.0672, 0.2147, 0.5], ["Si", "2a", 0, 0, 0], ["B", "4g", 0.3779, 0.8779, 0]], "relaxed_in": "r²SCAN", "starting_structure": "a calculated one from the Alexandria database"}, "ground_state": {"method": "r²SCAN", "program": "dft", "energy_above_hull_meV_per_atom": 133, "magnetic_order": "none"}, "notes_on_the_results": {"notes": ["The plasma frequency is 1.23 eV in the ab plane and 3.41 along c, with a root mean square of 2.21. On their own k-mesh, these sums have 0.31 states per eV and atom at the Fermi level.", "The resistivity times λ is 61.1 × 10⁻¹⁶ Ω m² in the ab plane and 13.7 along c, with a harmonic mean of 28.5."]}, "run_times": {"this_property": ["r²SCAN single point with band energies, 5 runs (20 atoms, 224 k-points): from 11 s (bands at 54 k-points) to 41 s (bands at 320 k-points) on 16 vCPUs (AMD EPYC), summing to 2.2 min.", "BoltzTraP2, band interpolation and Boltzmann transport, 3 runs (20 atoms, 10 bands): from 3 s (54 irreducible k-points) to 4 s (270 irreducible k-points) on 4 vCPUs (AMD EPYC), summing to 10 s.", "Together these used 36 vCPU-minutes."]}}